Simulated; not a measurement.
{"formula": "Cs2NaVF6", "space_group": "C2/m", "property": "refractive index and optical absorption", "method": {"name": "r²SCAN+U by independent particles, moved to HSE06's gap, without excitons, local fields, phonons or spin–orbit coupling", "program": "dft", "known_error": "We have no test on magnets, and in our tests on 54 other crystals with direct gaps over 1.2 eV, it missed the refractive index measured below the gap by 3% on average."}, "notes": ["The onsets share the error of HSE06's gap. In our tests on 44 magnetic insulators of 3d metals, HSE06 missed the measured gap, mostly an edge of absorption, by 0.7 eV on average, and was usually too wide.", "Coordinates of k are in the reciprocal axes of the conventional cell.", "The remaining notes are on the crystal's structure and ground state.", "In our tests on five chlorides and bromides, the gap in r²SCAN with a U was up to 1.5 eV too narrow. We have tested no fluoride, whose gap may be several eV too narrow.", "r²SCAN+U can choose the wrong magnetic order, or give one to a crystal that really has none.", "With a U, an order of the d orbitals can distort a crystal far more than it really does."], "caution": "Some of these results are doubtful; see the notes after them.", "structure": {"cell": {"a": 10.87, "b": 6.248, "c": 10.774, "beta": 109.82}, "sites": [["Cs", "4i", 0.1268, 0, 0.3827], ["Cs", "4i", 0.2837, 0, 0.8468], ["Na", "4i", 0.4034, 0, 0.2103], ["V", "2a", 0, 0, 0], ["V", "2d", 0, 0.5, 0.5], ["F", "4i", 0.1848, 0, 0.1107], ["F", "4i", 0.3954, 0, 0.6167], ["F", "8j", 0.0386, 0.223, 0.891], ["F", "8j", 0.1102, 0.2852, 0.6156]], "relaxed_in": "r²SCAN+U (U = 1 eV on V)", "starting_structure": "a calculated one from the Materials Project"}, "values": {"refractive_index_at_long_wavelengths": 1.51, "electronic_permittivity": 2.27, "refractive_index_at_589_nm": 1.52, "birefringence_at_long_wavelengths": 0.004, "birefringence_at_589_nm": 0.004, "abbe_number": 81, "onset_of_direct_absorption_at_1_per_μm_eV": 7.22, "onset_above_band_gap_eV": 3.58, "onset_of_direct_absorption_at_10_per_μm_eV": 7.61, "direct_absorption_at_589_nm_per_μm": 0, "efficiency_of_an_ideal_solar_cell_0.5_μm_thick_by_direct_absorption_percent": 0.1}, "ground_state": {"method": "r²SCAN+U", "program": "dft", "energy_above_hull_meV_per_atom": 0, "magnetic_order": "ferromagnetic", "kind_of_order_is_decided_in_this_method": false}, "notes_on_the_results": {"notes": ["Every transition is moved up by 1.83 eV, which makes the least direct gap 3.66 eV, as in HSE06. The band gap in HSE06 is 3.64 eV, and without phonons nothing is absorbed between the two.", "The transition across r²SCAN+U's least direct gap, at the zone-boundary point k = (0.5, 0.5, −0.5), is forbidden or nearly so: its Kane energy 2|p|²/m is under 0.01 eV. No transition at that point up to 3.0 eV higher has a mean Kane energy of 1 eV.", "Direct absorption that is under 1 per μm, but can still matter in a thick piece, begins at the least direct gap of 3.66 eV.", "Some polarisation reaches 1 per μm at 5.87 eV, but from 5.92 to 7.21 eV none does, and only at 7.24 eV do they all. The first polarisation lies perpendicular to the ab plane and the last along b, 90° apart. In between, the strongest absorption falls back to 0.00 per μm, at 6.50 eV.", "Up to 11 eV, the mean ε₂, smoothed, has peaks of 0.65 at 7.7 eV, 0.58 at 8.9 eV, 1.5 at 10.2 eV and 3.0 at 10.9 eV.", "The shift exceeds the gap that it corrects, so the strength of the absorption near the edge is uncertain. Where that absorption is strong, the index is uncertain too, even at long wavelengths. In a magnet one shift for all transitions is crude, and those within an ion's own shell, which colour many such crystals, are missing.", "A weaker band lies below the main absorption, and the onset at 1 per μm may be either's.", "The remaining notes are on the crystal's structure and ground state.", "The crystal's structure is within 0.1 Å of space group R-3m.", "The crystal's relaxation began in space group R-3m with 20 atoms in the primitive cell, and didn't keep that symmetry.", "The magnetic order is undecided, since the lowest states are too close to rank with confidence."]}, "run_times": {"this_property": ["HSE06 single point with band energies (20 atoms, 24 k-points, bands at 3 k-points, spin-polarised): 69 s on 16 vCPUs (AMD EPYC).", "r²SCAN+U single point with independent-particle optics, 2 runs (20 atoms, 144 k-points, spin-polarised): 70 s (1 k-point for the optics, 41 empty bands) and 20 min (80 empty bands) on 16 vCPUs (AMD EPYC).", "Together these used 6.0 vCPU-hours."]}}